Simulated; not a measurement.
{"series": "Loss of OAc from MMe3(OAc) as a radical, in the gas", "what_changes": "the central atom, M", "about": "These values are gathered from the members' own records, and the series may have further members that aren't given here. A pair of members is compared in the methods that have both. The methods disagree on it if two put it in opposite orders, each by more than any stated margin, and it's otherwise too close to tell if one is within that margin. Signs are counted likewise. A percentage is null where the mean size is within the margin. Agreement between methods doesn't show that they're right.", "quantities": [{"quantity": "the reaction's enthalpy at 298 K, in kJ/mol", "methods_and_checks": ["Single points, in Gaussian bases, on PBE0-D3(BJ) structures, with shared vibrational and spin–orbit terms. CCSD(T) is in a triple-zeta basis, with MP2's correction to quadruple zeta. A member may never have been made. The check that follows covers only the members that are marked as within it. On 36 measured main-group bond enthalpies (nearly all to H, halogens or alkyls, and none of them to Ga or In), ωB97M-V is off by a mean of 10 kJ/mol (3.1%), and passes the marks that were set beforehand."], "members": [{"member": "SiMe3(OAc)", "note": "The DFT code warned of OAc in CCSD(T) (other roots, reference not lowest), so that method's value is less sure.", "ωB97M-V": 526.6, "PBE0-D3(BJ)": 482.8, "r²SCAN-D4": 465.7, "ωB97M(2)": 517.7, "CCSD(T)": 517.0}, {"member": "GeMe3(OAc)", "note": "The DFT code warned of OAc in CCSD(T) (other roots, reference not lowest), so that method's value is less sure.", "ωB97M-V": 438.3, "PBE0-D3(BJ)": 410.7, "r²SCAN-D4": 392.8, "ωB97M(2)": 439.4, "CCSD(T)": 440.0}, {"member": "SnMe3(OAc)", "note": "The DFT code warned of OAc in CCSD(T) (other roots, reference not lowest), so that method's value is less sure.", "ωB97M-V": 410.8, "PBE0-D3(BJ)": 382.5, "r²SCAN-D4": 366.5, "ωB97M(2)": 410.1, "CCSD(T)": 410.6}], "agreement": {"margin": 4.0, "all methods": {"on_each_member's_sign": {"agree": 3, "disagree": 0}, "on_each_pair's_order": {"agree": 3, "disagree": 0}}, "PBE0-D3(BJ) against ωB97M-V": {"on_each_member's_sign": {"agree": 3, "disagree": 0}, "on_each_pair's_order": {"agree": 3, "disagree": 0}, "mean_difference": -33.2, "mean_absolute_difference_as_percent_of_the_mean_size": 7.2, "mean_absolute_difference_in_changes_between_members_as_percent_of_their_mean_size": 14.0}, "r²SCAN-D4 against ωB97M-V": {"on_each_member's_sign": {"agree": 3, "disagree": 0}, "on_each_pair's_order": {"agree": 3, "disagree": 0}, "mean_difference": -50.2, "mean_absolute_difference_as_percent_of_the_mean_size": 11.0, "mean_absolute_difference_in_changes_between_members_as_percent_of_their_mean_size": 14.3}, "ωB97M(2) against ωB97M-V": {"on_each_member's_sign": {"agree": 3, "disagree": 0}, "on_each_pair's_order": {"agree": 3, "disagree": 0}, "mean_difference": -2.83, "mean_absolute_difference_as_percent_of_the_mean_size": 0.8, "mean_absolute_difference_in_changes_between_members_as_percent_of_their_mean_size": 8.6}, "CCSD(T) against ωB97M-V": {"on_each_member's_sign": {"agree": 3, "disagree": 0}, "on_each_pair's_order": {"agree": 3, "disagree": 0}, "mean_difference": -2.7, "mean_absolute_difference_as_percent_of_the_mean_size": 0.8, "mean_absolute_difference_in_changes_between_members_as_percent_of_their_mean_size": 9.8}}}]}